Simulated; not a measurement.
{"formula": "Ba3SrSi8O8N8", "space_group": "P1", "property": "infrared spectrum", "method": {"name": "r²SCAN, from the harmonic vibrations at Γ and the Born charges", "program": "dft", "known_error": "In our tests of r²SCAN on 200 measured infrared and Raman lines of 41 crystals, half of the frequencies were within 1.6% and nine in ten within 7%, soft ones worst, but no intensity was compared with a measurement."}, "notes": ["By symmetry, the optical modes are 81A, seen in both Raman and infrared spectra.", "Only a few kinds of bond are examined in naming a mode's motion, so it may also stretch others.", "The lines are at their harmonic, transverse frequencies. Stability away from Γ wasn't calculated. Intensities are areas, averaged over directions and for a mole of the formula as it's written. A relative one has the largest as 100. Only the main shares of the kinetic energy are given.", "The remaining notes are on the crystal's structure and ground state.", "The gap in r²SCAN is typically 20 to 30% too narrow, by our tests."], "caution": "Some of these results are doubtful; see the notes after them.", "structure": {"cell": {"a": 4.805, "b": 5.502, "c": 14.326, "alpha": 88.92, "beta": 89.24, "gamma": 90.03}, "sites": [["Ba", "1a", 0, 0, 0], ["Ba", "1a", 0.0043, 0.5052, 0.4449], ["Ba", "1a", 0.5022, 0.9864, 0.4973], ["Sr", "1a", 0.4815, 0.4734, 0.9388], ["Si", "1a", 0.4417, 0.9837, 0.7758], ["Si", "1a", 0.4461, 0.4908, 0.672], ["Si", "1a", 0.4679, 0.2013, 0.1717], ["Si", "1a", 0.4668, 0.6947, 0.2652], ["Si", "1a", 0.9642, 0.9992, 0.2714], ["Si", "1a", 0.9709, 0.5023, 0.1678], ["Si", "1a", 0.9436, 0.2961, 0.7708], ["Si", "1a", 0.9473, 0.7995, 0.6767], ["O", "1a", 0.0059, 0.0434, 0.3813], ["O", "1a", -0.0123, 0.3685, 0.878], ["O", "1a", 0, 0.8746, 0.5687], ["O", "1a", 0.0348, 0.5503, 0.0585], ["O", "1a", 0.508, 0.1465, 0.0623], ["O", "1a", 0.508, 0.6224, 0.3739], ["O", "1a", 0.4889, 0.913, 0.8842], ["O", "1a", 0.5048, 0.4409, 0.563], ["N", "1a", 0.1136, 0.7202, 0.2409], ["N", "1a", 0.0909, 0.0127, 0.7499], ["N", "1a", 0.1162, 0.2221, 0.1998], ["N", "1a", 0.0933, 0.5143, 0.6971], ["N", "1a", 0.5877, 0.2713, 0.7485], ["N", "1a", 0.5914, 0.7731, 0.7002], ["N", "1a", 0.6164, 0.9776, 0.242], ["N", "1a", 0.619, 0.4806, 0.1941]], "relaxed_in": "r²SCAN", "starting_structure": "a calculated one from the Materials Project"}, "values": {"infrared_active_lines": 81, "strongest_line_cm-1": 924, "its_intensity_km_per_mol": 3441, "total_intensity_km_per_mol": 26015, "highest_polar_longitudinal_frequency_cm-1": 1088, "lines": [{"frequency_cm-1": 42, "symmetry": "A", "relative_intensity": 0, "raman_active": true, "kinetic_energy": "Ba 42%, Si 24%"}, {"frequency_cm-1": 50, "symmetry": "A", "relative_intensity": 0, "raman_active": true, "kinetic_energy": "Ba 28%, Sr 24%, Si 23%"}, {"frequency_cm-1": 60, "symmetry": "A", "relative_intensity": 0, "raman_active": true, "kinetic_energy": "Ba 68%"}, {"frequency_cm-1": 68, "symmetry": "A", "relative_intensity": 0, "raman_active": true, "kinetic_energy": "Ba 82%"}, {"frequency_cm-1": 73, "symmetry": "A", "relative_intensity": 0, "raman_active": true, "kinetic_energy": "Ba 70%, Sr 18%"}, {"frequency_cm-1": 92, "symmetry": "A", "relative_intensity": 0, "raman_active": true, "kinetic_energy": "Ba 39%, Si 25%, N 21%"}, {"frequency_cm-1": 94, "symmetry": "A", "relative_intensity": 9, "raman_active": true, "kinetic_energy": "Ba 38%, Si 27%, N 16%"}, {"frequency_cm-1": 105, "symmetry": "A", "relative_intensity": 7, "raman_active": true, "kinetic_energy": "Ba 32%, Si 28%, N 20%"}, {"frequency_cm-1": 109, "symmetry": "A", "relative_intensity": 0, "raman_active": true, "kinetic_energy": "Ba 78%, Sr 16%"}, {"frequency_cm-1": 116, "symmetry": "A", "relative_intensity": 1, "raman_active": true, "kinetic_energy": "Ba 50%, Sr 25%"}, {"frequency_cm-1": 124, "symmetry": "A", "relative_intensity": 0, "raman_active": true, "kinetic_energy": "Ba 47%, Sr 28%"}, {"frequency_cm-1": 126, "symmetry": "A", "relative_intensity": 0, "raman_active": true, "kinetic_energy": "Ba 90%"}, {"frequency_cm-1": 140, "symmetry": "A", "relative_intensity": 16, "raman_active": true, "kinetic_energy": "Ba 40%, N 17%, Si 17%"}, {"frequency_cm-1": 150, "symmetry": "A", "relative_intensity": 2, "raman_active": true, "kinetic_energy": "Sr 51%, Ba 26%"}, {"frequency_cm-1": 166, "symmetry": "A", "relative_intensity": 0, "raman_active": true, "kinetic_energy": "Si 45%, N 25%, O 21%"}, {"frequency_cm-1": 180, "symmetry": "A", "relative_intensity": 0, "raman_active": true, "kinetic_energy": "O 59%, N 26%"}, {"frequency_cm-1": 188, "symmetry": "A", "relative_intensity": 9, "raman_active": true, "kinetic_energy": "O 45%, N 22%"}, {"frequency_cm-1": 190, "symmetry": "A", "relative_intensity": 0, "raman_active": true, "kinetic_energy": "O 69%, N 16%"}, {"frequency_cm-1": 203, "symmetry": "A", "relative_intensity": 0, "raman_active": true, "kinetic_energy": "O 68%, N 19%"}, {"frequency_cm-1": 210, "symmetry": "A", "relative_intensity": 4, "raman_active": true, "kinetic_energy": "O 63%, N 29%"}, {"frequency_cm-1": 225, "symmetry": "A", "relative_intensity": 0, "raman_active": true, "kinetic_energy": "O 60%, N 34%"}, {"frequency_cm-1": 242, "symmetry": "A", "relative_intensity": 1, "raman_active": true, "kinetic_energy": "O 76%"}, {"frequency_cm-1": 250, "symmetry": "A", "relative_intensity": 7, "raman_active": true, "kinetic_energy": "O 58%, N 21%, Si 19%"}, {"frequency_cm-1": 257, "symmetry": "A", "relative_intensity": 0, "raman_active": true, "kinetic_energy": "O 70%, Si 19%"}, {"frequency_cm-1": 260, "symmetry": "A", "relative_intensity": 0, "raman_active": true, "kinetic_energy": "O 67%, Si 19%"}, {"frequency_cm-1": 267, "symmetry": "A", "relative_intensity": 2, "raman_active": true, "kinetic_energy": "O 85%"}, {"frequency_cm-1": 280, "symmetry": "A", "relative_intensity": 0, "raman_active": true, "kinetic_energy": "O 88%"}, {"frequency_cm-1": 295, "symmetry": "A", "relative_intensity": 1, "raman_active": true, "kinetic_energy": "O 85%"}, {"frequency_cm-1": 303, "symmetry": "A", "relative_intensity": 0, "raman_active": true, "kinetic_energy": "O 84%"}, {"frequency_cm-1": 309, "symmetry": "A", "relative_intensity": 0, "raman_active": true, "kinetic_energy": "O 90%"}, {"frequency_cm-1": 333, "symmetry": "A", "relative_intensity": 0, "raman_active": true, "kinetic_energy": "O 90%"}, {"frequency_cm-1": 348, "symmetry": "A", "relative_intensity": 0, "raman_active": true, "kinetic_energy": "O 44%, Si 39%, N 16%"}, {"frequency_cm-1": 353, "symmetry": "A", "relative_intensity": 0, "raman_active": true, "kinetic_energy": "O 44%, Si 40%, N 15%"}, {"frequency_cm-1": 371, "symmetry": "A", "relative_intensity": 2, "raman_active": true, "kinetic_energy": "Si 47%, O 46%"}, {"frequency_cm-1": 372, "symmetry": "A", "relative_intensity": 24, "raman_active": true, "kinetic_energy": "Si 50%, O 41%"}, {"frequency_cm-1": 380, "symmetry": "A", "relative_intensity": 28, "raman_active": true, "kinetic_energy": "O 45%, Si 27%, N 27%"}, {"frequency_cm-1": 384, "symmetry": "A", "relative_intensity": 9, "raman_active": true, "kinetic_energy": "O 40%, Si 30%, N 29%"}, {"frequency_cm-1": 399, "symmetry": "A", "relative_intensity": 0, "raman_active": true, "kinetic_energy": "Si 53%, O 40%"}, {"frequency_cm-1": 401, "symmetry": "A", "relative_intensity": 0, "raman_active": true, "kinetic_energy": "Si 51%, O 43%"}, {"frequency_cm-1": 418, "symmetry": "A", "relative_intensity": 0, "raman_active": true, "kinetic_energy": "N 64%, Si 24%"}, {"frequency_cm-1": 421, "symmetry": "A", "relative_intensity": 0, "raman_active": true, "kinetic_energy": "N 61%, Si 26%"}, {"frequency_cm-1": 447, "symmetry": "A", "relative_intensity": 0, "raman_active": true, "kinetic_energy": "Si 66%, N 22%"}, {"frequency_cm-1": 447, "symmetry": "A", "relative_intensity": 0, "raman_active": true, "kinetic_energy": "Si 67%, N 21%"}, {"frequency_cm-1": 477, "symmetry": "A", "relative_intensity": 0, "raman_active": true, "kinetic_energy": "Si 68%, O 18%"}, {"frequency_cm-1": 479, "symmetry": "A", "relative_intensity": 8, "raman_active": true, "kinetic_energy": "N 54%, Si 24%, O 21%"}, {"frequency_cm-1": 480, "symmetry": "A", "relative_intensity": 0, "raman_active": true, "kinetic_energy": "Si 70%, O 18%"}, {"frequency_cm-1": 486, "symmetry": "A", "relative_intensity": 19, "raman_active": true, "kinetic_energy": "N 56%, Si 23%, O 21%"}, {"frequency_cm-1": 499, "symmetry": "A", "relative_intensity": 7, "raman_active": true, "kinetic_energy": "Si 49%, N 26%, O 24%"}, {"frequency_cm-1": 501, "symmetry": "A", "relative_intensity": 6, "raman_active": true, "kinetic_energy": "Si 49%, O 27%, N 24%"}, {"frequency_cm-1": 551, "symmetry": "A", "relative_intensity": 8, "raman_active": true, "kinetic_energy": "N 69%, Si 23%"}, {"frequency_cm-1": 560, "symmetry": "A", "relative_intensity": 0, "raman_active": true, "kinetic_energy": "N 70%, Si 20%"}, {"frequency_cm-1": 613, "symmetry": "A", "relative_intensity": 0, "raman_active": true, "kinetic_energy": "Si 81%"}, {"frequency_cm-1": 620, "symmetry": "A", "relative_intensity": 0, "raman_active": true, "kinetic_energy": "Si 82%"}, {"frequency_cm-1": 633, "symmetry": "A", "relative_intensity": 2, "raman_active": true, "kinetic_energy": "Si 80%"}, {"frequency_cm-1": 637, "symmetry": "A", "relative_intensity": 0, "raman_active": true, "kinetic_energy": "Si 84%"}, {"frequency_cm-1": 690, "symmetry": "A", "relative_intensity": 0, "raman_active": true, "kinetic_energy": "Si 95%"}, {"frequency_cm-1": 698, "symmetry": "A", "relative_intensity": 0, "raman_active": true, "kinetic_energy": "Si 95%"}, {"frequency_cm-1": 832, "symmetry": "A", "relative_intensity": 77, "raman_active": true, "kinetic_energy": "N 73%, Si 27%"}, {"frequency_cm-1": 844, "symmetry": "A", "relative_intensity": 81, "raman_active": true, "kinetic_energy": "N 71%, Si 29%"}, {"frequency_cm-1": 861, "symmetry": "A", "relative_intensity": 20, "raman_active": true, "kinetic_energy": "N 80%"}, {"frequency_cm-1": 868, "symmetry": "A", "relative_intensity": 61, "raman_active": true, "kinetic_energy": "N 77%, Si 21%"}, {"frequency_cm-1": 873, "symmetry": "A", "relative_intensity": 6, "raman_active": true, "kinetic_energy": "N 79%"}, {"frequency_cm-1": 886, "symmetry": "A", "relative_intensity": 74, "raman_active": true, "kinetic_energy": "N 75%, Si 23%"}, {"frequency_cm-1": 889, "symmetry": "A", "relative_intensity": 5, "raman_active": true, "kinetic_energy": "N 68%, O 18%"}, {"frequency_cm-1": 894, "symmetry": "A", "relative_intensity": 11, "raman_active": true, "kinetic_energy": "N 59%, O 24%, Si 17%"}, {"frequency_cm-1": 897, "symmetry": "A", "relative_intensity": 3, "raman_active": true, "kinetic_energy": "O 45%, N 34%, Si 21%", "motion": "stretches Si–O"}, {"frequency_cm-1": 906, "symmetry": "A", "relative_intensity": 7, "raman_active": true, "kinetic_energy": "N 63%, Si 18%, O 18%"}, {"frequency_cm-1": 913, "symmetry": "A", "relative_intensity": 8, "raman_active": true, "kinetic_energy": "O 48%, Si 36%, N 16%", "motion": "stretches Si–O"}, {"frequency_cm-1": 916, "symmetry": "A", "relative_intensity": 17, "raman_active": true, "kinetic_energy": "N 61%, O 22%, Si 17%"}, {"frequency_cm-1": 923, "symmetry": "A", "relative_intensity": 29, "raman_active": true, "kinetic_energy": "N 63%, Si 20%, O 17%"}, {"frequency_cm-1": 924, "symmetry": "A", "relative_intensity": 100, "raman_active": true, "kinetic_energy": "O 39%, Si 37%, N 24%", "motion": "stretches Si–O"}, {"frequency_cm-1": 935, "symmetry": "A", "relative_intensity": 0, "raman_active": true, "kinetic_energy": "O 54%, Si 31%, N 15%", "motion": "stretches Si–O"}, {"frequency_cm-1": 949, "symmetry": "A", "relative_intensity": 5, "raman_active": true, "kinetic_energy": "N 63%, Si 21%, O 15%"}, {"frequency_cm-1": 953, "symmetry": "A", "relative_intensity": 6, "raman_active": true, "kinetic_energy": "N 71%, Si 16%"}, {"frequency_cm-1": 963, "symmetry": "A", "relative_intensity": 1, "raman_active": true, "kinetic_energy": "N 61%, Si 22%, O 16%"}, {"frequency_cm-1": 969, "symmetry": "A", "relative_intensity": 1, "raman_active": true, "kinetic_energy": "N 71%"}, {"frequency_cm-1": 985, "symmetry": "A", "relative_intensity": 15, "raman_active": true, "kinetic_energy": "N 85%"}, {"frequency_cm-1": 993, "symmetry": "A", "relative_intensity": 40, "raman_active": true, "kinetic_energy": "N 82%, Si 17%"}, {"frequency_cm-1": 1017, "symmetry": "A", "relative_intensity": 0, "raman_active": true, "kinetic_energy": "O 58%, Si 40%", "motion": "stretches Si–O"}, {"frequency_cm-1": 1022, "symmetry": "A", "relative_intensity": 7, "raman_active": true, "kinetic_energy": "O 59%, Si 40%", "motion": "stretches Si–O"}, {"frequency_cm-1": 1085, "symmetry": "A", "relative_intensity": 0, "raman_active": true, "kinetic_energy": "Si 39%, N 35%, O 26%", "motion": "stretches Si–O"}]}, "ground_state": {"method": "r²SCAN", "program": "dft", "energy_above_hull_meV_per_atom": 3, "magnetic_order": "none"}, "notes_on_the_results": {"notes": ["The second strongest line, at 844 cm⁻¹, is 81% as strong as the strongest, so a small error could make them change places.", "The Born charges, as means over directions and each element's atoms, are 2.76 for Ba, 2.60 for Sr, 3.13 for Si, −2.06 for O and −2.43 for N. A line's dipole needn't follow from the mean Born charges, since their principal values run from −2.61 to −1.52 for O and from −2.98 to −1.38 for N."]}, "run_times": {"this_property": ["r²SCAN DFPT Γ-point phonons, permittivity and Born charges with their ground state (28 atoms, 24 k-points, further k-points of its own for the field's response): 2.3 min on 16 vCPUs (Intel Xeon)."]}}